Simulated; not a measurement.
{"material": "amorphous SiO₂/largely crystalline HfO₂ with an oxide layer of 75% Na and 25% Sn", "family": "dipole layers between amorphous silica and largely crystalline hafnia", "design": {"dopant": "Sn", "codopant": "Na", "share": 75}, "added_cations_1e14_per_cm2": {"Na": 5.44, "Sn": 1.81}, "method": "Learned potentials made this structure. NEP89 quenched the two films, and PET-MAD relaxed them, and then, with every mass set to 25 u, melted the middle of the stack at 5000 K, held it at 3200 K for 4.5 ps, cooled it to 1400 K in 9 ps and then to 100 K, and relaxed it. r²SCAN at 500 eV (PAW, Γ point, dipole correction) then relaxed it for up to 12 steps, towards 0.12 eV/Å. Atoms tagged 0 stayed where the potentials put them, and those tagged 2 moved as one body. The undoped stacks' and crystalline oxides' values were calculated beforehand in the DFT code, with the same PAW files. A threshold shift is the vacuum step of a blank, which is the same stack with a layer of HfO₂, less this stack's.", "check_against_measurements": "This method missed its check: for six elements, differences between mean shifts were 0.32 V off, where 0.25 was allowed and predicting no change gives 0.44. That supports a large change's direction, and not its size. The other quantities are unchecked. No measured shift was compared for Na. No measured shift was compared for Sn.", "limits": "There is no silicon channel, gate metal or fixed charge, and the layer was put at the interface by hand. The potentials have no explicit long-range electrostatics. PET-MAD's energies favour large dipoles more than r²SCAN's do, so it probably exaggerates differences between layers. The slab's free faces can set its gap. The melt's height is fixed by an assumed volume for each oxide, which the added thickness mostly repeats.", "note": "This is one small glass. Its step scatters from glass to glass by 0.6 to 1.2 V, depending on the layer, so only the mean of many is a prediction. A state's shares are as the DFT code divides it among the atoms, and another division would give other shares.", "zero_of_the_shifts": "The blank only adds HfO₂ to HfO₂, which should shift nothing, yet its vacuum step lies 0.26 ± 0.05 V from that of the stack with no layer, for an unknown cause. So the zero of these shifts is unsure by about that much, and those from the blank were mostly more negative than the measured ones.", "threshold_shift_of_all_cells_V": {"mean": -1.238, "standard_error": 0.077, "cells": 121, "mean_from_the_stack_with_no_layer": -0.966}, "r2SCAN": {"vacuum_step_hafnia_less_silica_eV": -0.361, "slab_gap_eV": 3.738, "highest_filled_state_shares": {"Si": 0.0, "O": 0.95, "Hf": 0.05, "Na": 0.0, "Sn": 0.0}, "lowest_empty_state_shares": {"Si": 0.03, "O": 0.58, "Hf": 0.1, "Na": 0.06, "Sn": 0.24}, "threshold_shift_V": -0.49, "largest_force_left_eV_per_angstrom": 0.115, "dopants": {"Na": {"effective_coordination_number": 4.16, "oxygen_bond_angstrom": 2.387, "share_of_its_oxygens_on_Si": 0.7, "share_of_its_oxygens_on_Hf": 0.61}, "Sn": {"effective_coordination_number": 4.45, "oxygen_bond_angstrom": 1.972, "share_of_its_oxygens_on_Si": 0.11, "share_of_its_oxygens_on_Hf": 0.89}}, "Si_O_Si_bridges": 42, "oxygens_on_one_Si": 12, "O_O_bonds": 0}, "structure_from_the_learned_potentials": {"cell_angstrom": [10.5, 10.5, 29.0], "elements": "Si O Si O O O O O O Si O O O O Si Si O Si O Si O O O O Si O Si Si O O Si O O Si Si Si O O O Si O Si O O O Si Si Si Si O O O O O O O O O O O Si Si O O Si O O Si O O O O O O O Hf Hf O O Hf O O O Hf O O Hf O Hf O O Hf O Hf O O Hf Hf O O Hf O O Hf O O O O Hf Hf Hf O O O O O Hf O Hf O O O O O O O O Hf Hf O O O Hf Hf Hf O O O O O O Hf Hf O Na O O O O Na Na Na Na Na O O O Sn Sn", "tags": "000101000011010100011110011110011111011001010010000110010001110111100011112121111121212121212111112212112121222211122122222112111221221212221222111111111111111", "positions_angstrom": [[9.522, 5.212, 6.696], [1.116, 10.161, 7.907], [8.882, 2.516, 6.689], [3.858, 0.068, 12.345], [2.77, 6.05, 5.864], [2.293, 7.219, 12.842], [8.828, 3.955, 5.912], [6.67, 3.954, 9.262], [2.35, 8.626, 5.982], [1.227, 9.735, 6.317], [10.436, 8.246, 12.959], [8.442, 1.152, 19.843], [7.623, 1.512, 6.422], [5.115, 7.825, 10.543], [9.323, 7.994, 6.636], [3.172, 4.434, 9.441], [2.025, 3.406, 5.601], [4.542, 7.228, 9.147], [2.175, 1.933, 7.652], [2.467, 0.064, 11.504], [8.339, 0.996, 11.101], [0.533, 1.854, 9.604], [0.399, 3.18, 11.984], [5.944, 7.46, 8.328], [6.15, 8.318, 6.948], [6.476, 0.204, 12.878], [10.04, 7.749, 14.485], [9.591, 7.766, 9.754], [2.743, 0.567, 9.961], [8.635, 5.38, 8.064], [1.447, 2.0, 6.195], [6.988, 9.426, 10.599], [5.993, 2.13, 11.135], [6.771, 7.863, 10.991], [9.875, 4.839, 15.274], [0.38, 3.288, 10.408], [1.71, 0.561, 5.474], [4.172, 3.21, 9.771], [4.782, 9.045, 14.199], [3.375, 7.465, 6.432], [9.518, 6.581, 5.854], [7.12, 1.54, 12.146], [7.717, 8.217, 6.528], [3.965, 5.809, 9.863], [3.365, 7.484, 8.057], [2.111, 4.739, 6.578], [1.126, 7.829, 11.882], [8.258, 4.146, 9.039], [6.875, 0.624, 7.589], [3.033, 4.495, 7.873], [9.944, 7.774, 8.142], [7.656, 2.576, 13.17], [8.642, 4.616, 16.282], [5.924, 9.937, 7.041], [8.842, 2.826, 8.287], [9.586, 9.348, 10.24], [4.935, 7.755, 5.977], [0.576, 4.932, 7.076], [10.242, 9.147, 5.948], [0.3, 7.092, 10.659], [8.249, 10.253, 10.05], [5.689, 2.685, 9.672], [5.98, 1.523, 8.581], [8.106, 7.182, 10.165], [4.993, 0.021, 13.525], [9.39, 4.114, 10.242], [9.2, 8.936, 15.17], [1.67, 0.915, 8.804], [10.326, 1.927, 6.318], [8.086, 10.448, 8.434], [1.69, 4.234, 10.048], [1.883, 9.074, 11.199], [9.434, 3.887, 19.206], [1.811, 8.036, 18.164], [1.471, 4.606, 23.522], [0.355, 10.05, 16.184], [8.476, 6.051, 21.991], [1.67, 3.239, 18.846], [4.974, 0.927, 19.872], [10.436, 7.592, 19.266], [10.246, 6.365, 17.75], [1.367, 0.788, 12.397], [6.719, 2.215, 21.515], [0.026, 2.285, 19.282], [1.465, 2.162, 23.459], [4.926, 1.134, 14.696], [3.22, 3.458, 23.098], [8.501, 6.686, 19.731], [6.721, 3.465, 23.102], [3.267, 5.731, 18.002], [4.974, 9.857, 23.518], [5.156, 4.879, 17.988], [10.218, 7.458, 21.5], [3.252, 7.23, 19.415], [4.68, 8.524, 19.02], [3.436, 1.39, 17.404], [2.88, 8.376, 14.535], [3.139, 1.991, 19.311], [6.724, 10.185, 21.705], [8.477, 9.863, 23.516], [6.481, 2.191, 19.364], [3.224, 4.929, 21.706], [0.873, 4.981, 15.83], [6.466, 7.628, 19.348], [10.221, 10.184, 21.694], [6.934, 3.971, 18.56], [3.219, 2.208, 21.51], [10.434, 0.82, 14.766], [4.974, 0.8, 21.996], [10.224, 8.712, 23.084], [1.472, 0.796, 21.983], [10.213, 2.212, 21.504], [9.894, 3.594, 14.296], [6.614, 6.363, 17.763], [9.972, 9.207, 18.053], [8.472, 2.17, 23.467], [4.974, 6.048, 21.995], [4.992, 3.872, 16.265], [3.226, 8.71, 23.088], [6.734, 7.463, 21.509], [3.228, 7.456, 21.505], [3.226, 10.181, 21.697], [4.968, 4.609, 23.526], [4.672, 3.348, 19.191], [1.412, 6.392, 19.982], [1.474, 7.415, 23.454], [6.957, 1.296, 17.594], [1.752, 6.405, 16.843], [8.499, 5.226, 18.183], [8.484, 7.419, 23.466], [6.723, 4.936, 21.712], [2.237, 9.963, 15.56], [8.472, 0.804, 21.99], [1.473, 6.043, 21.987], [0.817, 2.283, 13.722], [4.967, 2.166, 23.472], [10.106, 1.166, 17.518], [4.979, 7.416, 23.464], [8.473, 4.613, 23.523], [10.223, 4.93, 21.702], [5.008, 6.109, 19.884], [6.729, 8.713, 23.094], [10.22, 3.459, 23.094], [1.475, 9.857, 23.509], [4.893, 10.126, 17.514], [7.226, 9.126, 18.406], [3.353, 6.981, 15.694], [0.9, 7.821, 15.398], [9.458, 6.241, 14.419], [7.448, 2.686, 15.444], [6.865, 7.889, 14.561], [9.64, 10.359, 12.796], [4.444, 6.414, 12.228], [8.793, 4.407, 12.491], [2.49, 2.87, 14.498], [6.726, 7.251, 12.439], [1.489, 0.88, 19.909], [8.463, 0.078, 18.143], [3.841, 2.37, 15.776]]}, "structure_after_r2SCAN": {"cell_angstrom": [10.5, 10.5, 29.0], "elements": "Si O Si O O O O O O Si O O O O Si Si O Si O Si O O O O Si O Si Si O O Si O O Si Si Si O O O Si O Si O O O Si Si Si Si O O O O O O O O O O O Si Si O O Si O O Si O O O O O O O Hf Hf O O Hf O O O Hf O O Hf O Hf O O Hf O Hf O O Hf Hf O O Hf O O Hf O O O O Hf Hf Hf O O O O O Hf O Hf O O O O O O O O Hf Hf O O O Hf Hf Hf O O O O O O Hf Hf O Na O O O O Na Na Na Na Na O O O Sn Sn", "tags": "000101000011010100011110011110011111011001010010000110010001110111100011112121111121212121212111112212112121222211122122222112111221221212221222111111111111111", "positions_angstrom": [[9.522, 5.212, 6.696], [1.116, 10.161, 7.907], [8.882, 2.516, 6.689], [3.878, 0.115, 12.277], [2.77, 6.05, 5.864], [2.328, 7.124, 12.826], [8.828, 3.955, 5.912], [6.67, 3.954, 9.262], [2.35, 8.626, 5.982], [1.227, 9.735, 6.317], [10.503, 8.177, 12.939], [8.572, 0.971, 19.866], [7.623, 1.512, 6.422], [5.131, 7.815, 10.542], [9.323, 7.994, 6.636], [3.169, 4.431, 9.443], [2.025, 3.406, 5.601], [4.542, 7.228, 9.147], [2.175, 1.933, 7.652], [2.477, 0.002, 11.472], [8.342, 0.993, 11.082], [0.531, 1.847, 9.591], [0.434, 3.116, 11.99], [5.944, 7.46, 8.328], [6.15, 8.318, 6.948], [6.495, 0.171, 12.826], [10.085, 7.625, 14.445], [9.611, 7.759, 9.756], [2.741, 0.54, 9.942], [8.635, 5.38, 8.064], [1.447, 2.0, 6.195], [6.998, 9.416, 10.555], [5.998, 2.141, 11.136], [6.793, 7.862, 10.971], [9.984, 4.736, 15.251], [0.387, 3.268, 10.423], [1.71, 0.561, 5.474], [4.173, 3.207, 9.758], [4.771, 9.0, 14.075], [3.375, 7.465, 6.432], [9.518, 6.581, 5.854], [7.13, 1.532, 12.133], [7.717, 8.217, 6.528], [3.969, 5.808, 9.852], [3.365, 7.484, 8.057], [2.111, 4.739, 6.578], [1.185, 7.757, 11.857], [8.258, 4.146, 9.039], [6.875, 0.624, 7.589], [3.033, 4.495, 7.873], [9.944, 7.774, 8.142], [7.664, 2.561, 13.162], [8.757, 4.556, 16.271], [5.924, 9.937, 7.041], [8.842, 2.826, 8.287], [9.601, 9.338, 10.249], [4.935, 7.755, 5.977], [0.576, 4.932, 7.076], [10.242, 9.147, 5.948], [0.33, 7.067, 10.622], [8.268, 10.248, 10.042], [5.69, 2.685, 9.673], [5.98, 1.523, 8.581], [8.123, 7.175, 10.147], [5.001, -0.008, 13.455], [9.398, 4.096, 10.244], [9.168, 8.764, 15.108], [1.67, 0.915, 8.804], [10.326, 1.927, 6.318], [8.086, 10.448, 8.434], [1.691, 4.224, 10.052], [1.984, 8.979, 11.169], [9.512, 3.696, 19.196], [1.906, 7.903, 18.196], [1.597, 4.452, 23.537], [0.356, 9.927, 16.141], [8.602, 5.897, 22.006], [1.792, 3.046, 18.806], [5.121, 0.785, 19.881], [10.555, 7.436, 19.282], [10.378, 6.192, 17.784], [1.323, 0.648, 12.356], [6.845, 2.062, 21.531], [0.145, 2.12, 19.282], [1.59, 2.009, 23.474], [4.966, 1.088, 14.634], [3.346, 3.305, 23.113], [8.618, 6.528, 19.741], [6.847, 3.312, 23.117], [3.378, 5.632, 17.961], [5.1, 9.703, 23.533], [5.241, 4.716, 18.001], [10.344, 7.304, 21.516], [3.366, 7.087, 19.429], [4.799, 8.379, 19.104], [3.605, 1.16, 17.452], [2.898, 8.32, 14.503], [3.267, 1.825, 19.331], [6.85, 10.032, 21.72], [8.603, 9.709, 23.531], [6.619, 2.073, 19.392], [3.35, 4.776, 21.721], [0.988, 4.908, 15.777], [6.582, 7.459, 19.364], [10.346, 10.031, 21.71], [7.036, 3.803, 18.486], [3.345, 2.054, 21.525], [10.356, 0.679, 14.731], [5.1, 0.646, 22.011], [10.35, 8.558, 23.099], [1.598, 0.643, 21.998], [10.338, 2.058, 21.519], [9.939, 3.455, 14.322], [6.707, 6.202, 17.786], [10.045, 9.023, 18.009], [8.598, 2.016, 23.483], [5.1, 5.894, 22.01], [4.982, 3.705, 16.29], [3.351, 8.557, 23.103], [6.86, 7.31, 21.524], [3.353, 7.303, 21.521], [3.352, 10.028, 21.713], [5.094, 4.455, 23.541], [4.786, 3.206, 19.232], [1.535, 6.24, 19.996], [1.599, 7.261, 23.469], [7.083, 1.145, 17.633], [1.85, 6.316, 16.837], [8.603, 5.076, 18.189], [8.609, 7.266, 23.482], [6.849, 4.782, 21.728], [2.22, 9.915, 15.495], [8.598, 0.65, 22.005], [1.599, 5.889, 22.002], [0.805, 2.12, 13.716], [5.093, 2.012, 23.487], [10.203, 1.002, 17.515], [5.105, 7.262, 23.48], [8.599, 4.46, 23.538], [10.348, 4.776, 21.717], [5.113, 5.945, 19.887], [6.855, 8.559, 23.109], [10.345, 3.306, 23.109], [1.601, 9.703, 23.524], [5.23, 10.073, 17.786], [7.305, 8.959, 18.374], [3.419, 6.972, 15.68], [0.919, 7.74, 15.395], [9.583, 6.094, 14.324], [7.564, 2.599, 15.474], [6.917, 8.023, 14.522], [9.544, 10.218, 12.814], [4.539, 6.412, 12.275], [8.863, 4.354, 12.527], [2.438, 2.617, 14.605], [6.778, 7.266, 12.424], [1.609, 0.723, 19.923], [8.566, -0.095, 18.176], [3.859, 2.176, 15.826]]}, "run_times": ["melt and quench of 2 cells with the learned potential PET-MAD, 64 runs (159 atoms): 3,221 to 5,228 s each on 4 vCPUs (AMD EPYC, Intel Xeon).", "r²SCAN relaxation, 124 runs (159 atoms): 97 to 925 s each on 16 vCPUs (AMD EPYC, Intel Xeon).", "HSE06 single point, 4 runs (159 atoms): 355 to 766 s each on 16 vCPUs (AMD EPYC, Intel Xeon)."]}